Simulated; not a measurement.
{"formula": "CuP2O6", "space_group": "C2/c", "property": "band gap", "method": {"name": "HSE06, without phonons or spin–orbit coupling", "program": "dft", "known_error": "In our tests on nine magnetic oxides of copper, HSE06's gap was always wider than the measured one, by 1.4 eV on average."}, "notes": ["Excitations within a partly filled d shell can absorb light far below this gap.", "Coordinates of k are in the reciprocal axes of the conventional cell.", "The remaining notes are on the crystal's structure and ground state.", "A crystal with this formula and space group has been made, but this one began from another, predicted structure, and needn't have the same arrangement of atoms.", "r²SCAN can choose the wrong magnetic order, or give one to a crystal that really has none."], "caution": "The crystal's structure or ground state is in some doubt; see the notes after the results.", "structure": {"cell": {"a": 9.923, "b": 8.854, "c": 4.956, "beta": 110.79}, "sites": [["Cu", "4e", 0, 0.1109, 0.25], ["P", "8f", 0.2144, 0.4068, 0.2427], ["O", "8f", 0.1228, 0.0803, 0.6453], ["O", "8f", 0.1483, 0.2554, 0.1827], ["O", "8f", 0.153, 0.4927, 0.4586]], "relaxed_in": "r²SCAN", "starting_structure": "a calculated one from the Materials Project"}, "values": {"band_gap_eV": 3.88, "gap_type": "indirect", "valence_top_at": "zone-boundary point k = (1, 0, 0)", "conduction_bottom_at": "zone-boundary point k = (0, 0, 0.5)", "least_direct_gap_eV": 4.06, "least_direct_gap_at": "zone-boundary point k = (1, 0, 0)", "sizes_of_the_largest_moments_within_atomic_spheres_μB": {"Cu": 0.82}}, "ground_state": {"method": "r²SCAN", "program": "dft", "energy_above_hull_meV_per_atom": 14, "band_gap_eV": 0.92, "magnetic_order": "antiferromagnetic", "kind_of_order_is_decided_in_this_method": false}, "notes_on_the_results": {"notes": ["The remaining notes are on the crystal's structure and ground state.", "The crystal lies 14 meV per atom above another structure of this formula, a measured one (COD 1007060) in space group C2/c too but with its atoms arranged differently.", "The magnetic order is undecided, since the lowest states are too close to rank with confidence.", "The gap depends on the order: in r²SCAN and on the same k-points, another state, with a net moment of 1.0 μB per formula unit, has a gap that is 0.26 eV narrower."]}, "run_times": {"this_property": ["HSE06 single point with band energies (18 atoms, 45 k-points, bands at 7 k-points, spin-polarised): 75 s on 16 vCPUs (AMD EPYC)."]}}